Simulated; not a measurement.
{"formula": "ThAl4C4", "space_group": "I4/m", "property": "refractive index and optical absorption", "method": {"name": "r²SCAN by independent particles, moved to HSE06's gap, without excitons, local fields, phonons or spin–orbit coupling", "program": "dft", "known_error": "In our tests on 54 crystals with direct gaps over 1.2 eV, it missed the refractive index measured below the gap by 3% on average, while Abbe numbers were about a quarter too high, and absorption near the edge was often only half the measured."}, "notes": ["Coordinates of k are in the reciprocal axes of the conventional cell."], "caution": "Some of these results are doubtful; see the notes after them.", "structure": {"cell": {"a": 8.223, "c": 3.333}, "sites": [["Th", "2a", 0, 0, 0], ["Al", "8h", 0.1798, 0.3584, 0], ["C", "8h", 0.2475, 0.5892, 0]], "relaxed_in": "r²SCAN", "starting_structure": "a calculated one from the Materials Project"}, "values": {"refractive_index_at_long_wavelengths": 3.29, "electronic_permittivity": 10.9, "refractive_index_at_589_nm": 3.28, "refractive_index_at_589_nm_by_polarisation": {"across c": 3.26, "along c": 3.32}, "birefringence_at_long_wavelengths": 0.148, "birefringence_at_589_nm": 0.057, "abbe_number": null, "onset_of_direct_absorption_at_1_per_μm_eV": 0.9, "onset_above_band_gap_eV": 0.49, "onset_of_direct_absorption_at_10_per_μm_eV": 1.91, "direct_absorption_at_589_nm_per_μm": 9.8, "efficiency_of_an_ideal_solar_cell_0.5_μm_thick_by_direct_absorption_percent": 7.3}, "ground_state": {"method": "r²SCAN", "program": "dft", "energy_above_hull_meV_per_atom": 0, "magnetic_order": "none"}, "notes_on_the_results": {"notes": ["Every transition is moved up by 0.26 eV, which makes the least direct gap 0.83 eV, as in HSE06. The band gap in HSE06 is 0.41 eV, and without phonons nothing is absorbed between the two.", "The transition across r²SCAN's least direct gap, at a point near k = (0.07, 0.54, 0), is weak: its Kane energy 2|p|²/m is 0.10 eV, as a mean over polarisations (0.15 across c and 0.00 along c). The first transition at that point whose mean Kane energy is 1 eV or more lies 1.97 eV higher.", "Some polarisation reaches 1 per μm at 0.86 eV, and at 1.15 eV all of them do, a spread of 0.28 eV. By axis, it is first reached at 0.86 eV across c and 1.15 eV along c.", "Up to 8 eV, the mean ε₂, smoothed, has peaks of 3.4 at 2.0 eV, 9.6 at 3.2 eV, 12 at 4.3 eV and 10 at 7.2 eV.", "Light of 589 nm lies above the direct gap, so the index there is the real part of a complex one, which we haven't tested and which can change fast with the wavelength. The mean index rises by 0.1901 from 656 to 486 nm, for an Abbe number of 12.0, which doesn't count, since the crystal absorbs at or near those wavelengths.", "Sunlight (AM1.5G) offers 66.9 mA/cm² above the band gap of 0.41 eV, of which a film 500 nm thick on a mirror, with no reflection at its front, absorbs 50.0 by direct transitions. With only the radiative loss of a perfect absorber with that gap, a film's efficiency would be 7.3%. With so indirect a gap a real film also absorbs with a phonon's help, as silicon does, and could be far more efficient.", "The onsets share the error of HSE06's gap. In our tests on 27 semiconductors to which it gave under 1 eV, HSE06 missed the measured gap by 0.2 eV on average.", "The remaining notes are on the crystal's structure and ground state.", "In r²SCAN, a gap as narrow as this crystal's is often half the real one, or less."]}, "run_times": {"this_property": ["HSE06 single point with band energies, 3 runs (9 atoms, 192 k-points): from 18 s (bands at 10 k-points) to 23 s (bands at 2 k-points) on 16 vCPUs (AMD EPYC), summing to 60 s.", "r²SCAN single point with independent-particle optics, 2 runs (9 atoms, 324 k-points): 10 s (1 k-point for the optics, 24 empty bands) and 3.0 min (38 empty bands) on 4 vCPUs (AMD EPYC).", "Together these used 29 vCPU-minutes."]}}